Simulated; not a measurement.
{"formula": "Ga3AlSb4", "space_group": "P-43m", "property": "core-level binding energy in X-ray photoemission", "of": {"line": "Sb 3d5/2"}, "method": {"name": "HSE06 without the valence electrons' spin–orbit coupling, with a core electron taken out of one atom in a supercell of 32 atoms, and the valence electrons relaxed (ΔSCF)", "program": "dft", "known_error": "In our tests without moments, this calculation in HSE06 put 15 measured lines of elements past Ti too low by 0.4 to 2.8 eV, so only differences between one element's crystals should be set against measurements."}, "notes": ["The hole leaves the supercell charged. The DFT code adds 0.16 eV for its periodic images, with the electrons' permittivity of 13.6 that it gives in r²SCAN.", "Counted from the valence band's top, an energy tells as much of that top as of the atom's charge, and a spectrum that is counted from the Fermi level would lie higher.", "If the valence band's top is mainly of the p states of Sb, spin–orbit coupling would raise it, and the energy with it, by tenths of an eV.", "The energies are the calculation's own, with no measured line to set their scale. In the supercell, the DFT code's search for a lower state of the electrons was off. Satellites, vibrations and surfaces are left out.", "The remaining notes are on the crystal's structure and ground state.", "Without spin–orbit coupling, a narrow gap in r²SCAN+rVV10 of a compound of Sb, Te, Hg or Tl can be too wide as well as too narrow.", "With spin–orbit coupling a gap in r²SCAN+rVV10 is usually too narrow, so it needn't be nearer the real one than the gap without."], "values": {"binding_energy_from_the_valence_band_top_eV": 524.88, "counted_from": "the valence band's top"}, "structure": {"cell": {"a": 6.119}, "sites": [["Ga", "3c", 0, 0.5, 0.5], ["Al", "1a", 0, 0, 0], ["Sb", "4e", 0.2507, 0.2507, 0.2507]], "relaxed_in": "r²SCAN+rVV10", "starting_structure": "an ordered model of a disordered alloy, made by putting other elements into a structure from the Materials Project or the Crystallography Open Database and relaxing it with the learned potential PET-OMat"}, "ground_state": {"method": "r²SCAN+rVV10", "program": "dft", "energy_above_hull_meV_per_atom": 2, "magnetic_order": "none"}, "notes_on_the_results": {"notes": ["The same calculation in plain r²SCAN gives 527.63 eV. Part of that difference is the core's own, and alike in all of the element's crystals."]}, "run_times": {"this_property": ["HSE06 single point (8 atoms, 32 k-points): 9 s on 16 vCPUs (AMD EPYC).", "r²SCAN DFPT permittivity and Born charges with their ground state (8 atoms, 128 k-points, further k-points of its own for the field's response): 27 s on 16 vCPUs (AMD EPYC).", "pydefect, image-charge correction: 2 s on 4 vCPUs (AMD EPYC).", "HSE06 ΔSCF core-level binding energy from a ground state and a spin-polarised core-hole run (32 atoms, 2×2×2 k-mesh): 5.7 min on 32 vCPUs (AMD EPYC).", "r²SCAN+rVV10 single point (8 atoms, 32 k-points): 4 s on 4 vCPUs (AMD EPYC).", "r²SCAN single point (8 atoms, 32 k-points): 5 s on 4 vCPUs (AMD EPYC).", "r²SCAN ΔSCF core-level binding energy from a ground state and a spin-polarised core-hole run (32 atoms, 2×2×2 k-mesh): 33 s on 16 vCPUs (AMD EPYC).", "Together these used 3.4 vCPU-hours."]}}